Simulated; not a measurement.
{"formula": "Y2MnSi2", "space_group": "C2/m", "property": "orbital make-up of the electronic states", "method": {"name": "r²SCAN, with Löwdin's projections of the states", "program": "our DFT code", "known_error": "In our tests on 61 crystals, our DFT code and VASP agreed within 0.05 eV on a centre and 1 point on a share nine times in ten, but another choice of orbitals often changes a share by 10 to 60% of itself, and typically moves a centre by 0.1 eV, or by 0.3 for an early metal's d and 0.7 for a metal's p."}, "notes": ["Our DFT code projects the states on free atoms' orbitals, made orthogonal by Löwdin's method, and our own script averages over energy, so counts and shares are approximate.", "A shell's centre is the mean energy of the middle 80% of its filled states, over all its element's atoms, and its marks are the means around their 10% and 90% points. Its count includes its share of the bonds, so a formally empty shell has one too.", "Energies are from the Fermi level, and states are counted down to −12 eV, or −17 for Y 4d and Si 3p. A shell may have gaps between its marks, so its centre is a mean and needn't be a level. Weight in a distant band can pull a mark far out, and the centre too.", "Densities of states are of both spins, and are converged to about 5%, except beside narrow peaks and in dips. Those at the Fermi level are averaged over about 0.1 eV, so beside a steep edge they take in its tail.", "The rest of the states lies in shells that aren't named, such as most elements' outer s, or in no orbital, as between the atoms. Most metals' empty p shells aren't projected on, so their neighbours' counts and shares take in part of that weight.", "The d shell of Y is wide enough to take in part of the neighbours' states, so its weight in the filled states and at the Fermi level can be too high.", "The remaining notes are on the crystal's structure and ground state.", "r²SCAN can give a metal moments that are too large, or that the real one lacks, and can choose the wrong order."], "structure": {"cell": {"a": 10.788, "b": 4.211, "c": 10.064, "beta": 117.93}, "sites": [["Y", "4i", 0.005, 0, 0.1777], ["Y", "4i", 0.1871, 0, 0.6068], ["Mn", "4i", 0.274, 0, 0.1305], ["Si", "4i", 0.3633, 0, 0.9367], ["Si", "4i", 0.4892, 0, 0.6154]], "relaxed_in": "r²SCAN", "starting_structure": "a calculated one, made by putting other elements into a structure from the Materials Project or the Crystallography Open Database and relaxing it with the learned potential PET-OMat"}, "values": {"filled_shells": {"Y 4d": {"electrons_per_atom": 2.2, "centre_eV": -2.29, "lower_mark_eV": -6.8, "upper_mark_eV": -0.5}, "Mn 3d": {"electrons_per_atom": 5.6, "centre_eV": -3.02, "lower_mark_eV": -4.2, "upper_mark_eV": -1.1}, "Si 3p": {"electrons_per_atom": 3.2, "centre_eV": -2.89, "lower_mark_eV": -5.4, "upper_mark_eV": -1.2}}, "states_at_the_fermi_level_per_eV_per_atom": 0.14, "mean_states_per_eV_per_atom_in_ranges_from_the_fermi_level": {"−1.5 to 0 eV": 0.52, "−0.3 to 0 eV": 0.23, "0 to 0.3 eV": 0.57, "0 to 1.5 eV": 0.67}, "shares_at_the_fermi_level_percent": {"Y 4d": 56, "Mn 3d": 19, "Si 3p": 14, "the rest": 10}, "states_at_the_fermi_level_per_eV_per_atom_of_its_element": {"Y 4d": 0.2, "Mn 3d": 0.14, "Si 3p": 0.051}}, "ground_state": {"method": "r²SCAN", "program": "our DFT code", "energy_above_hull_meV_per_atom": 0, "magnetic_order": "antiferromagnetic"}, "notes_on_the_results": {"notes": ["Within 1.5 eV of the Fermi level the density of states, per eV and atom and averaged over about 0.1 eV, is highest (0.91) at +0.65 eV. Within 1.5 eV of the Fermi level it is lowest (0.12) at −0.05 eV."]}, "run_times": {"this_property": ["Our DFT code, r²SCAN single point with density of states (10 atoms, 9×9×9 k-mesh, 17×17×17 k-mesh for the density of states, spin-polarised): 6.0 min on 16 vCPUs (AMD EPYC)."]}}